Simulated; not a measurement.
{"formula": "Sc5BiSb4", "space_group": "Immm", "property": "Mössbauer parameters", "of": {"nucleus": "121Sb"}, "method": {"name": "r²SCAN+rVV10", "program": "dft", "known_error": "In our tests its isomer shifts missed 16 measured ones by 0.5 mm/s on average, and its quadrupole couplings missed 83 measured ones of various elements, three of them Sb's, by 10% in the median."}, "notes": ["The parameters are for atoms at rest. Velocities are for the γ ray of 37.13 keV. The coupling is eQVzz, for the ground level's tabulated quadrupole moment Q of −543 mb (Stone, IAEA, INDC(NDS)-0833, 2021). A site's number counts its element's sites in the structure's order.", "The isomer shift is against InSb, from the density at the nucleus by a straight line that is fitted to the measured shifts of 16 sites. In our tests that line put InSb itself at +0.47 mm/s, and not at zero. How well it ranks similar crystals hasn't been tested.", "Spin–orbit coupling is left out, which can move the gradients at and beside Bi and Sb. In our tests it moved some heavy elements' by next to nothing, and Bi's in Bi₂Se₃ by over half."], "caution": "Some of these results are doubtful; see the notes after them.", "values": {"sites": {"Sb1": {"isomer_shift_mm_per_s": 1.31, "quadrupole_coupling_mm_per_s": -0.11, "Vzz_1e21_V_per_m2": 0.25, "asymmetry": 0.52, "Vzz_axis": "along b (towards a neighbouring Sc)"}, "Sb2": {"isomer_shift_mm_per_s": 1.32, "quadrupole_coupling_mm_per_s": -0.35, "Vzz_1e21_V_per_m2": 0.8, "asymmetry": 0.13, "Vzz_axis": "along b (towards a neighbouring Sc)"}}, "mean_isomer_shift_mm_per_s": 1.32}, "structure": {"cell": {"a": 4.162, "b": 5.887, "c": 20.79}, "sites": [["Sc", "2a", 0, 0, 0], ["Sc", "4i", 0, 0, 0.1994], ["Sc", "4i", 0, 0, 0.3973], ["Bi", "2d", 0.5, 0, 0.5], ["Sb", "4j", 0.5, 0, 0.0999], ["Sb", "4j", 0.5, 0, 0.2989]], "relaxed_in": "r²SCAN+rVV10", "starting_structure": "a calculated one from the Alexandria database"}, "ground_state": {"method": "r²SCAN+rVV10", "program": "dft", "energy_above_hull_meV_per_atom": 4, "magnetic_order": "none"}, "notes_on_the_results": {"notes": ["At Sb1, a coarser mesh of k-points changes the quadrupole coupling by 0.02 mm/s.", "By Löwdin's projections, Sb1's valence shell holds 1.61 s and 4.09 p electrons, of which the p orbital along the axis of Vzz holds 1.36 electrons, and the two across it 1.36 each on average; Sb2's valence shell holds 1.61 s and 4.09 p electrons, of which the p orbital along the axis of Vzz holds 1.36 electrons, and the two across it 1.36 each on average. These counts move charge from anions to cations, so they compare only between sites with like neighbours, and to about 0.03 electron. In our tests an imbalance of under 0.2 electron followed the gradient poorly. In a few test crystals an s electron was worth about −19 mm/s of shift, and a p electron +1."]}, "run_times": {"this_property": ["r²SCAN+rVV10 single point with electric field gradients, 2 runs (10 atoms): 16 s (675 k-points) and 27 s (1,620 k-points) on 16 vCPUs (AMD EPYC).", "r²SCAN+rVV10 single point (10 atoms, 336 k-points): 15 s on 16 vCPUs (AMD EPYC).", "Together these used 15 vCPU-minutes."]}}